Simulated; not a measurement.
{"material": "amorphous SiO₂/largely crystalline HfO₂ with an oxide layer of 50% In and 50% Nb", "family": "dipole layers between amorphous silica and largely crystalline hafnia", "design": {"dopant": "Nb", "codopant": "In", "share": 50}, "added_cations_1e14_per_cm2": {"In": 3.63, "Nb": 3.63}, "method": "Learned potentials made this structure. NEP89 quenched the two films, and PET-MAD relaxed them, and then, with every mass set to 25 u, melted the middle of the stack at 5000 K, held it at 3200 K for 4.5 ps, cooled it to 1400 K in 9 ps and then to 100 K, and relaxed it. r²SCAN at 500 eV (PAW, Γ point, dipole correction) then relaxed it for up to 12 steps, towards 0.12 eV/Å. Atoms tagged 0 stayed where the potentials put them, and those tagged 2 moved as one body. The undoped stacks' and crystalline oxides' values were calculated beforehand in the DFT code, with the same PAW files. A threshold shift is the vacuum step of a blank, which is the same stack with a layer of HfO₂, less this stack's.", "check_against_measurements": "This method missed its check: for six elements, differences between mean shifts were 0.32 V off, where 0.25 was allowed and predicting no change gives 0.44. That supports a large change's direction, and not its size. The other quantities are unchecked. No measured shift was compared for In. No measured shift was compared for Nb.", "limits": "There is no silicon channel, gate metal or fixed charge, and the layer was put at the interface by hand. The potentials have no explicit long-range electrostatics. PET-MAD's energies favour large dipoles more than r²SCAN's do, so it probably exaggerates differences between layers. The slab's free faces can set its gap. The melt's height is fixed by an assumed volume for each oxide, which the added thickness mostly repeats.", "note": "This is one small glass. Its step scatters from glass to glass by 0.6 to 1.2 V, depending on the layer, so only the mean of many is a prediction. A state's shares are as the DFT code divides it among the atoms, and another division would give other shares.", "zero_of_the_shifts": "The blank only adds HfO₂ to HfO₂, which should shift nothing, yet its vacuum step lies 0.26 ± 0.05 V from that of the stack with no layer, for an unknown cause. So the zero of these shifts is unsure by about that much, and those from the blank were mostly more negative than the measured ones. This layer's mean shift is negative from the blank and positive from the stack with no layer, so the calculation doesn't show which way it moves a threshold.", "threshold_shift_of_all_cells_V": {"mean": -0.036, "standard_error": 0.068, "cells": 126, "mean_from_the_stack_with_no_layer": 0.229}, "r2SCAN": {"vacuum_step_hafnia_less_silica_eV": -3.267, "slab_gap_eV": 1.295, "highest_filled_state_shares": {"O": 0.94, "Si": 0.04, "Hf": 0.0, "Nb": 0.0, "In": 0.02}, "lowest_empty_state_shares": {"O": 0.34, "Si": 0.01, "Hf": 0.05, "Nb": 0.54, "In": 0.06}, "threshold_shift_V": 1.413, "largest_force_left_eV_per_angstrom": 0.075, "dopants": {"In": {"effective_coordination_number": 4.9, "oxygen_bond_angstrom": 2.148, "share_of_its_oxygens_on_Si": 0.4, "share_of_its_oxygens_on_Hf": 0.6}, "Nb": {"effective_coordination_number": 4.94, "oxygen_bond_angstrom": 1.936, "share_of_its_oxygens_on_Si": 0.3, "share_of_its_oxygens_on_Hf": 0.65}}, "Si_O_Si_bridges": 41, "oxygens_on_one_Si": 14, "O_O_bonds": 0}, "structure_from_the_learned_potentials": {"cell_angstrom": [10.5, 10.5, 29.0], "elements": "O O O O O O O O O O Si O O Si O Si O Si Si Si O O Si O Si Si O O O O O O O O O Si Si Si Si O O O O Si Si Si Si O O O O O O Si O Si Si Si O Si Si O O O Si O O O O O O O Hf O O Hf O O O Hf Hf O Hf O Hf Hf Hf Hf O Hf O O Hf O O O Hf Hf Hf O O O O O O O O O O O O Hf Hf O Hf Hf O O O Hf O O Hf O O O O O Hf O O O O O O Hf O O Hf O O O O Hf O O O O Nb O Nb In O Nb O O O In O In O In O O Nb O O O", "tags": "000000101001100110010111001110000001011111110011010100101011101010111111111211222211112211212122112222211112221211221211111121212122122122112222111111111111111111111111", "positions_angstrom": [[5.554, 1.892, 6.032], [6.562, 4.452, 5.523], [10.26, 9.547, 7.469], [0.335, 1.472, 8.588], [4.855, 10.169, 7.396], [3.696, 0.195, 5.055], [9.026, 2.948, 11.76], [0.95, 10.071, 5.142], [10.451, 8.121, 12.154], [6.982, 8.707, 7.497], [5.445, 3.518, 6.326], [0.674, 2.016, 14.67], [6.465, 3.093, 12.525], [2.313, 3.588, 5.959], [0.058, 5.784, 7.734], [10.28, 8.131, 10.562], [2.128, 7.848, 13.772], [0.138, 5.9, 6.12], [1.889, 1.726, 8.191], [4.168, 1.216, 13.359], [4.656, 7.613, 8.301], [0.79, 7.075, 9.906], [1.316, 0.572, 14.747], [8.004, 3.762, 9.472], [2.177, 0.62, 5.515], [10.296, 10.442, 8.797], [7.045, 7.613, 11.944], [3.864, 2.836, 13.461], [7.5, 0.756, 11.538], [8.821, 9.131, 5.438], [3.919, 3.954, 5.868], [5.776, 3.847, 7.916], [0.394, 7.495, 5.77], [2.238, 0.575, 7.124], [6.264, 9.827, 5.256], [7.776, 2.084, 12.404], [7.304, 8.705, 5.883], [4.056, 0.558, 10.192], [0.902, 5.612, 9.124], [2.988, 6.779, 18.41], [8.588, 0.288, 9.212], [6.605, 5.915, 9.841], [3.672, 9.53, 9.909], [3.349, 6.966, 13.162], [7.601, 5.665, 5.966], [6.919, 4.729, 8.72], [7.096, 0.267, 9.989], [4.658, 9.257, 16.469], [7.612, 5.646, 7.588], [3.082, 6.569, 11.66], [9.173, 5.46, 5.519], [6.77, 6.86, 14.524], [2.057, 3.175, 7.507], [10.387, 9.056, 5.926], [0.305, 9.591, 10.054], [5.102, 0.3, 5.912], [7.705, 6.709, 10.767], [5.566, 8.991, 8.262], [2.476, 5.564, 8.962], [6.078, 7.104, 13.115], [9.104, 4.147, 10.628], [7.103, 7.134, 5.429], [8.78, 7.737, 10.093], [1.957, 2.213, 5.093], [0.602, 8.338, 13.595], [1.336, 4.87, 5.609], [5.614, 1.118, 9.828], [8.609, 5.495, 11.402], [3.607, 5.643, 14.202], [0.073, 4.463, 10.0], [2.937, 1.541, 9.443], [6.368, 9.334, 9.706], [6.909, 5.816, 16.197], [4.841, 1.573, 16.504], [8.431, 6.867, 20.272], [1.338, 7.187, 22.412], [4.858, 6.929, 20.175], [6.572, 1.868, 18.398], [8.338, 5.822, 23.888], [10.088, 4.522, 23.517], [4.84, 1.938, 22.415], [4.84, 5.819, 23.884], [10.052, 5.498, 19.854], [8.363, 1.642, 20.278], [1.294, 2.907, 18.666], [6.773, 1.271, 15.682], [6.586, 9.771, 23.514], [6.591, 4.526, 23.515], [2.967, 4.086, 17.925], [6.473, 0.52, 19.888], [6.586, 8.298, 22.122], [1.435, 4.353, 20.06], [1.337, 1.936, 22.416], [1.237, 6.934, 20.28], [1.337, 8.627, 23.937], [8.336, 0.569, 23.892], [4.655, 7.979, 18.217], [9.976, 0.19, 19.761], [10.086, 9.773, 23.515], [3.089, 3.048, 22.131], [10.088, 3.048, 22.129], [8.335, 8.628, 23.934], [4.841, 3.379, 23.942], [8.198, 2.446, 16.514], [10.324, 6.571, 18.143], [2.93, 9.346, 18.18], [4.981, 4.434, 19.722], [4.834, 0.569, 23.887], [10.088, 8.298, 22.125], [3.088, 8.3, 22.125], [7.46, 10.069, 16.583], [8.337, 7.186, 22.41], [3.217, 5.419, 19.858], [10.139, 1.574, 18.375], [4.837, 7.187, 22.41], [3.089, 4.522, 23.517], [1.428, 1.663, 20.279], [1.339, 5.818, 23.886], [8.039, 9.749, 19.474], [6.754, 5.764, 19.747], [2.943, 1.406, 18.194], [8.303, 4.348, 20.107], [1.255, 8.04, 18.536], [5.608, 5.623, 12.515], [8.339, 3.379, 23.942], [9.997, 9.2, 18.088], [10.085, 5.77, 21.93], [5.58, 0.875, 14.077], [8.338, 1.936, 22.417], [5.002, 9.705, 19.457], [1.337, 3.376, 23.945], [3.08, 0.521, 21.931], [1.508, 7.376, 16.508], [3.088, 5.771, 21.931], [10.084, 0.52, 21.932], [3.035, 0.195, 19.856], [4.838, 8.627, 23.938], [6.585, 0.521, 21.931], [8.388, 2.971, 18.56], [1.232, 9.635, 19.964], [1.335, 0.568, 23.889], [6.59, 5.771, 21.927], [6.591, 3.049, 22.128], [3.086, 9.774, 23.515], [3.012, 0.587, 14.444], [0.978, 4.89, 15.814], [8.127, 1.827, 14.006], [3.929, 0.778, 11.855], [3.491, 0.145, 16.601], [8.449, 7.261, 16.607], [5.244, 4.125, 13.537], [2.967, 5.725, 16.265], [7.132, 4.73, 17.957], [8.157, 8.767, 17.716], [6.033, 4.118, 15.209], [4.967, 6.364, 16.828], [1.58, 0.048, 16.269], [4.708, 2.862, 18.359], [10.18, 7.483, 14.611], [3.33, 7.331, 9.774], [0.572, 9.946, 13.887], [9.555, 3.14, 15.074], [6.686, 7.596, 18.361], [4.684, 1.624, 20.29], [10.346, 6.351, 16.124], [4.693, 7.917, 13.3], [8.877, 5.021, 15.531], [10.141, 4.034, 18.296]]}, "structure_after_r2SCAN": {"cell_angstrom": [10.5, 10.5, 29.0], "elements": "O O O O O O O O O O Si O O Si O Si O Si Si Si O O Si O Si Si O O O O O O O O O Si Si Si Si O O O O Si Si Si Si O O O O O O Si O Si Si Si O Si Si O O O Si O O O O O O O Hf O O Hf O O O Hf Hf O Hf O Hf Hf Hf Hf O Hf O O Hf O O O Hf Hf Hf O O O O O O O O O O O O Hf Hf O Hf Hf O O O Hf O O Hf O O O O O Hf O O O O O O Hf O O Hf O O O O Hf O O O O Nb O Nb In O Nb O O O In O In O In O O Nb O O O", "tags": "000000101001100110010111001110000001011111110011010100101011101010111111111211222211112211212122112222211112221211221211111121212122122122112222111111111111111111111111", "positions_angstrom": [[5.554, 1.892, 6.032], [6.562, 4.452, 5.523], [10.26, 9.547, 7.469], [0.335, 1.472, 8.588], [4.855, 10.169, 7.396], [3.696, 0.195, 5.055], [9.067, 2.976, 11.735], [0.95, 10.071, 5.142], [10.436, 8.026, 12.062], [6.982, 8.707, 7.497], [5.445, 3.518, 6.326], [0.748, 1.979, 14.64], [6.478, 3.086, 12.384], [2.313, 3.588, 5.959], [0.058, 5.784, 7.734], [10.298, 8.111, 10.466], [2.116, 7.834, 13.692], [0.138, 5.9, 6.12], [1.889, 1.726, 8.191], [4.209, 1.222, 13.243], [4.656, 7.613, 8.301], [0.85, 7.104, 9.806], [1.358, 0.523, 14.592], [8.015, 3.77, 9.47], [2.177, 0.62, 5.515], [10.296, 10.442, 8.797], [7.07, 7.653, 11.871], [3.872, 2.831, 13.361], [7.527, 0.75, 11.473], [8.821, 9.131, 5.438], [3.919, 3.954, 5.868], [5.776, 3.847, 7.916], [0.394, 7.495, 5.77], [2.238, 0.575, 7.124], [6.264, 9.827, 5.256], [7.798, 2.091, 12.301], [7.304, 8.705, 5.883], [4.089, 0.559, 10.099], [0.937, 5.594, 9.083], [2.986, 6.693, 18.25], [8.6, 0.281, 9.18], [6.6, 5.92, 9.827], [3.698, 9.532, 9.851], [3.334, 6.962, 13.058], [7.601, 5.665, 5.966], [6.919, 4.729, 8.72], [7.112, 0.254, 9.931], [4.695, 9.174, 16.291], [7.612, 5.646, 7.588], [3.044, 6.556, 11.573], [9.173, 5.46, 5.519], [6.732, 6.884, 14.417], [2.057, 3.175, 7.507], [10.387, 9.056, 5.926], [0.313, 9.6, 10.056], [5.102, 0.3, 5.912], [7.721, 6.727, 10.702], [5.566, 8.991, 8.262], [2.505, 5.509, 8.94], [6.059, 7.13, 12.992], [9.126, 4.178, 10.602], [7.103, 7.134, 5.429], [8.807, 7.711, 9.989], [1.957, 2.213, 5.093], [0.607, 8.344, 13.462], [1.336, 4.87, 5.609], [5.652, 1.117, 9.744], [8.616, 5.523, 11.375], [3.616, 5.619, 14.063], [0.1, 4.486, 10.002], [2.956, 1.557, 9.42], [6.386, 9.315, 9.707], [6.906, 5.741, 16.001], [4.853, 1.506, 16.339], [8.437, 6.776, 20.069], [1.345, 7.067, 22.206], [4.866, 6.824, 19.993], [6.594, 1.78, 18.179], [8.344, 5.702, 23.682], [10.095, 4.402, 23.311], [4.847, 1.818, 22.21], [4.847, 5.699, 23.679], [10.063, 5.399, 19.648], [8.368, 1.541, 20.078], [1.298, 2.807, 18.463], [6.825, 1.258, 15.532], [6.593, 9.651, 23.308], [6.598, 4.406, 23.309], [2.943, 3.997, 17.708], [6.473, 0.434, 19.677], [6.593, 8.179, 21.917], [1.444, 4.247, 19.863], [1.344, 1.817, 22.211], [1.24, 6.83, 20.09], [1.344, 8.507, 23.732], [8.343, 0.449, 23.686], [4.652, 7.877, 18.01], [9.982, 0.088, 19.554], [10.093, 9.653, 23.31], [3.096, 2.928, 21.925], [10.095, 2.929, 21.923], [8.342, 8.508, 23.729], [4.848, 3.259, 23.736], [8.273, 2.423, 16.347], [10.323, 6.486, 17.958], [2.938, 9.24, 17.986], [4.978, 4.338, 19.5], [4.841, 0.449, 23.681], [10.095, 8.178, 21.919], [3.095, 8.18, 21.919], [7.484, 10.023, 16.409], [8.344, 7.067, 22.204], [3.216, 5.317, 19.656], [10.158, 1.47, 18.184], [4.844, 7.067, 22.205], [3.096, 4.402, 23.312], [1.44, 1.565, 20.08], [1.346, 5.698, 23.68], [8.033, 9.658, 19.288], [6.757, 5.681, 19.541], [2.944, 1.31, 17.99], [8.312, 4.26, 19.917], [1.257, 7.948, 18.346], [5.609, 5.652, 12.384], [8.346, 3.26, 23.736], [9.999, 9.104, 17.911], [10.092, 5.65, 21.724], [5.615, 0.869, 13.957], [8.345, 1.816, 22.211], [5.003, 9.629, 19.258], [1.344, 3.256, 23.739], [3.087, 0.401, 21.725], [1.533, 7.251, 16.342], [3.095, 5.652, 21.725], [10.09, 0.4, 21.726], [3.039, 0.093, 19.642], [4.844, 8.507, 23.732], [6.592, 0.401, 21.725], [8.401, 2.888, 18.366], [1.242, 9.54, 19.772], [1.342, 0.448, 23.684], [6.596, 5.651, 21.722], [6.598, 2.929, 21.922], [3.093, 9.654, 23.31], [3.053, 0.558, 14.309], [0.905, 4.823, 15.55], [8.146, 1.818, 13.898], [3.971, 0.777, 11.757], [3.521, 0.052, 16.397], [8.451, 7.184, 16.454], [5.249, 4.125, 13.366], [2.936, 5.608, 16.072], [7.136, 4.656, 17.779], [8.151, 8.702, 17.53], [6.064, 4.071, 15.035], [4.954, 6.26, 16.685], [1.617, -0.124, 16.073], [4.715, 2.781, 18.128], [10.165, 7.576, 14.536], [3.286, 7.339, 9.698], [0.596, 9.966, 13.667], [9.628, 3.146, 14.884], [6.684, 7.534, 18.182], [4.699, 1.54, 20.087], [10.311, 6.317, 15.933], [4.667, 7.926, 13.188], [8.855, 5.003, 15.315], [10.153, 3.942, 18.107]]}, "run_times": ["melt and quench of 2 cells with the learned potential PET-MAD, 64 runs (168 atoms): 4,223 to 6,777 s each on 4 vCPUs (AMD EPYC).", "r²SCAN relaxation, 127 runs (168 atoms): 143 to 1,041 s each on 16 vCPUs (AMD EPYC, Intel Xeon).", "HSE06 single point, 4 runs (168 atoms): 606 to 761 s each on 16 vCPUs (AMD EPYC, Intel Xeon)."]}